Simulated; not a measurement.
{"formula": "Y3RhSi3", "space_group": "C2/m", "property": "band gap", "method": {"name": "HSE06, without phonons or spin–orbit coupling", "program": "dft", "known_error": "In our tests HSE06 closed several narrow gaps, of up to 0.3 eV, and an optical one of 0.75 eV. A zero can also be false where the real crystal has a lower symmetry."}, "caution": "The crystal's structure or ground state is in some doubt; see the notes after the results.", "values": {"band_gap_eV": 0.0}, "structure": {"cell": {"a": 10.578, "b": 4.227, "c": 13.568, "beta": 110.87}, "sites": [["Y", "4i", 0.0228, 0, 0.376], ["Y", "4i", 0.1019, 0, 0.9211], ["Y", "4i", 0.2433, 0, 0.2277], ["Rh", "4i", 0.2528, 0, 0.5834], ["Si", "4i", 0.3681, 0, 0.4562], ["Si", "4i", 0.3865, 0, 0.9243], ["Si", "4i", 0.4518, 0, 0.7628]], "relaxed_in": "r²SCAN", "starting_structure": "a calculated one from the Materials Project"}, "ground_state": {"method": "r²SCAN", "program": "dft", "energy_above_hull_meV_per_atom": 0, "band_gap_eV": 0.0, "magnetic_order": "none"}, "notes_on_the_results": {"notes": ["The remaining notes are on the crystal's structure and ground state.", "Learned potentials relaxed some other structures of this formula and put them higher, and DFT didn't calculate them, so one may still be lower."]}, "run_times": {"this_property": ["HSE06 single point with band energies (14 atoms, 64 k-points, bands at 6 k-points): 2.8 min on 16 vCPUs (AMD EPYC)."]}}